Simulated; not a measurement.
{"material": "NaSbO₃/NaTa₀.₅Nb₀.₅O₃ on NaTa₀.₅Nb₀.₅O₃(001)", "family": "junctions of perovskite oxides", "design": {"substrate": "NaTa0.5Nb0.5O3", "face": "001", "first": "NaSbO3", "second": "NaTa0.5Nb0.5O3"}, "junction": "NaSbO₃/NaTa₀.₅Nb₀.₅O₃ on NaTa₀.₅Nb₀.₅O₃(001)", "structure": "perovskite", "substrate": "NaTa₀.₅Nb₀.₅O₃", "face": "(001)", "method": {"program": "dft", "version": "0.2.0 for most permittivities and relaxations of superlattices", "settings": "PAW at 520 eV. Each layer is relaxed in r²SCAN as a strained bulk crystal. Its band edges are those of a dielectric-dependent hybrid, which is PBE0 with its share of exact exchange set once to the inverse of the layer's electronic permittivity in r²SCAN. r²SCAN adds the shifts from a finer k-mesh and from spin–orbit coupling. The potentials at the atoms of an r²SCAN superlattice line up the two layers, whose middles are held while the interfaces relax, and the barriers are the mean of its two interfaces'."}, "check_against_measurements": {"summary": "The barrier for holes was compared with five measured junctions (Schafranek et al., 2011; Treske et al., 2015; Baniecki et al., 2017; Kim et al., 2019; Hoffmann et al., 2026), which are too few for a verdict. Two of the five are photoemission values that their authors think 0.3 and 0.4 eV too small, and two more junctions were left out since laboratories disagree. Its mean error was 0.58 eV in a value, more than the measured values' mean size of 0.34 eV, and 0.43 eV in a change between two junctions, which beats predicting no change (0.73 eV) only through one of the five. Two barriers calculated as 1.1 eV were measured as 0.16 and 0.30 eV, and one calculated as −0.54 eV as 0.15 eV. HSE06, which hadn't been chosen beforehand, did better on the same five, with 0.37 eV in a value and 0.16 eV in a change. The barrier for electrons did worse than predicting no change, with a mean error of 1.2 eV on six junctions, whose values were derived from valence offsets and gaps, or from tunnelling fits that their authors call underestimates (Kim et al., 2017 and 2019; Cho et al., 2021). Alloys and the gaps are unchecked.", "properties": {"barrier for holes": {"bar": "missed, with too few cases, an error in a change of 0.43 eV, against a bar of 0.35 and 0.73 for predicting no change, and an error in a value of 0.58 eV, against a bar of 0.17", "least_change_taken_as_resolved": "0.75 eV"}}, "failed": {"barrier for electrons": "an error in a change of 0.83 eV, against a bar of 0.13 and 0.27 for predicting no change"}}, "warnings": "An alloy is one small ordered cell, the interfaces are undoped, and the atoms don't vibrate. Whether a layer could be grown, or would relax its strain, separate or take another structure, is untested. Each bulk layer keeps a centre of inversion, so a ferroelectric is calculated unpolarised. The superlattice's free planes can polarise. In five junctions with a titanate, barring their moves in the plane changed the r²SCAN line-up by up to 0.05 eV. Relaxed in the DFT code's r²SCAN, eleven alloys' lattice constants lay from 0.1% below to 0.8% above the interpolated ones, so an alloy's strains can be out by that much. Two B cations in equal amounts are in rock-salt order, whose gap may be far from a random alloy's. The layers share an AO plane at one interface and a BO₂ plane at the other, and the barriers are the mean of the two. Those planes leave no charge even where the cations' valences differ, so any electron gas is left out.", "definitions": "The barrier for electrons is the second layer's conduction edge less the first's, and that for holes is the first's valence edge less the second's. Of the four methods, the last is the result, and the only one that the check against measurements speaks of. The substrate only sets the lattice in the plane. Strain is positive under tension, against a lattice that in an alloy is interpolated linearly between calculated ones.", "barriers_from_the_first_layer_into_the_second_eV": {"r²SCAN": {"electrons": 0.937, "holes": -0.017}, "HSE06": {"electrons": 1.174, "holes": -0.185}, "dielectric-dependent hybrid": {"electrons": 1.058, "holes": -0.53}, "that hybrid with spin–orbit coupling": {"electrons": 1.0, "holes": -0.528}}, "calculated_alignment": "staggered (type II)", "layers": [{"material": "NaSbO₃", "is_an_ordered_model_of_an_alloy": false, "strains_along_the_cell_vectors_in_the_plane_percent": [1.2, 1.2], "principal_strains_in_the_plane_percent": [1.2, 1.2], "strain_along_the_growth_percent": -0.32, "mean_bonds_A": {"Sb–O": 1.99}, "mean_B_O_B_angles_degrees": {"in the plane": 152.9, "across the plane": 150.7}, "electronic_permittivity_r2scan": 3.98, "share_of_exact_exchange": 0.251, "orbitals_of_the_edges_r2scan": {"valence": {"O 2p": 0.998}, "conduction": {"O 2s": 0.173, "O 2p": 0.447, "Sb 5s": 0.316, "Na 3s": 0.061}}, "gap_eV": {"r²SCAN": 1.876, "HSE06": 2.751, "dielectric-dependent hybrid": 3.483, "that hybrid with spin–orbit coupling": 3.488}, "structure_before_relaxing_A": {"symbols": ["O", "O", "O", "O", "O", "O", "O", "O", "O", "O", "O", "O", "Sb", "Sb", "Sb", "Sb", "Na", "Na", "Na", "Na"], "cell": [[5.491, 0.0, 0.0], [0.0, 5.491, 0.0], [0.0, 0.0, 7.618373]], "positions": [[1.235475, 1.510025, -0.190472], [3.980975, 1.235475, 0.190472], [1.510025, 4.255525, -0.190472], [4.255525, 3.980975, 0.190472], [0.274531, 0.0, 1.904593], [2.470969, 2.7455, 1.904593], [1.235475, 1.510025, 3.999659], [3.980975, 1.235475, 3.618714], [1.510025, 4.255525, 3.999659], [4.255525, 3.980975, 3.618714], [-0.274531, 0.0, 5.713779], [3.020031, 2.7455, 5.713779], [0.0, 0.0, 0.0], [2.7455, 2.7455, 0.0], [0.0, 0.0, 3.809186], [2.7455, 2.7455, 3.809186], [2.7455, 0.0, 1.904593], [0.0, 2.7455, 1.904593], [2.7455, 0.0, 5.713779], [0.0, 2.7455, 5.713779]]}, "structure_after_relaxing_A": {"symbols": ["O", "O", "O", "O", "O", "O", "O", "O", "O", "O", "O", "O", "Sb", "Sb", "Sb", "Sb", "Na", "Na", "Na", "Na"], "cell": [[5.491, 0.0, 0.0], [0.0, 5.491, 0.0], [0.0, 0.0, 7.648165]], "positions": [[1.145289, 1.590937, 7.303099], [3.890789, 1.154563, 0.345066], [1.600211, 4.336437, 7.303099], [4.345711, 3.900063, 0.345066], [0.485722, 0.120624, 1.912041], [2.259778, 2.866124, 1.912041], [1.145289, 1.590937, 4.169149], [3.890789, 1.154563, 3.479016], [1.600211, 4.336437, 4.169149], [4.345711, 3.900063, 3.479016], [5.005278, -0.120624, 5.736124], [3.231222, 2.624876, 5.736124], [0.0, -0.0, -0.0], [2.7455, 2.7455, -0.0], [0.0, -0.0, 3.824083], [2.7455, 2.7455, 3.824083], [2.787859, -0.193446, 1.912041], [-0.042359, 2.552054, 1.912041], [2.703141, 0.193446, 5.736124], [0.042359, 2.938946, 5.736124]]}}, {"material": "NaTa₀.₅Nb₀.₅O₃", "is_an_ordered_model_of_an_alloy": true, "strains_along_the_cell_vectors_in_the_plane_percent": [0.0, 0.0], "principal_strains_in_the_plane_percent": [0.0, 0.0], "strain_along_the_growth_percent": 0.15, "mean_bonds_A": {"Ta–O": 1.981, "Nb–O": 1.983}, "mean_B_O_B_angles_degrees": {"in the plane": 156.5, "across the plane": 157.8}, "electronic_permittivity_r2scan": 5.14, "share_of_exact_exchange": 0.195, "orbitals_of_the_edges_r2scan": {"valence": {"O 2p": 0.99}, "conduction": {"O 2p": 0.023, "Ta 5d": 0.408, "Nb 4d": 0.567}}, "gap_eV": {"r²SCAN": 2.796, "HSE06": 3.741, "dielectric-dependent hybrid": 4.011, "that hybrid with spin–orbit coupling": 3.959}, "structure_before_relaxing_A": {"symbols": ["O", "O", "O", "O", "O", "O", "O", "O", "O", "O", "O", "O", "Ta", "Nb", "Nb", "Ta", "Na", "Na", "Na", "Na"], "cell": [[5.491, 0.0, 0.0], [0.0, 5.491, 0.0], [0.0, 0.0, 7.766]], "positions": [[1.235475, 1.510025, -0.194136], [3.980975, 1.235475, 0.194136], [1.510025, 4.255525, -0.194136], [4.255525, 3.980975, 0.194136], [0.27457, 0.0, 1.9415], [2.47093, 2.7455, 1.9415], [1.235475, 1.510025, 4.077136], [3.980975, 1.235475, 3.688864], [1.510025, 4.255525, 4.077136], [4.255525, 3.980975, 3.688864], [-0.27457, 0.0, 5.8245], [3.02007, 2.7455, 5.8245], [0.0, 0.0, 0.0], [2.7455, 2.7455, 0.0], [0.0, 0.0, 3.883], [2.7455, 2.7455, 3.883], [2.7455, 0.0, 1.9415], [0.0, 2.7455, 1.9415], [2.7455, 0.0, 5.8245], [0.0, 2.7455, 5.8245]]}, "structure_after_relaxing_A": {"symbols": ["O", "O", "O", "O", "O", "O", "O", "O", "O", "O", "O", "O", "Ta", "Nb", "Nb", "Ta", "Na", "Na", "Na", "Na"], "cell": [[5.491, 0.0, 0.0], [0.0, 5.491, 0.0], [-0.000189, 0.0, 7.777749]], "positions": [[1.158606, 1.583044, 7.507061], [3.90628, 1.161435, 0.27056], [1.584531, 4.329565, 7.507189], [4.332205, 3.907956, 0.270689], [0.373944, 0.076251, 1.943396], [2.371462, 2.821751, 1.945479], [1.160685, 1.584065, 4.159435], [3.9042, 1.162456, 3.618186], [1.586611, 4.328544, 4.159563], [4.330126, 3.906935, 3.618314], [5.116867, -0.076251, 5.834354], [3.119349, 2.669249, 5.832271], [-0.0, 0.0, 0.0], [2.7455, 2.7455, -0.0], [-9.5e-05, 0.0, 3.888875], [2.745405, 2.7455, 3.888875], [2.762499, -0.132996, 1.944374], [-0.017094, 2.612504, 1.944501], [2.728312, 0.132996, 5.833375], [0.016905, 2.878496, 5.833249]]}}], "superlattice": {"thicknesses_A": {"NaSbO₃": 21.0, "NaTa₀.₅Nb₀.₅O₃": 25.3}, "atoms_held": [1, 3, 6, 8, 11, 14, 17, 20, 23, 26, 29, 31, 34, 36, 39, 42, 45, 48, 51, 53, 56, 59, 63, 66, 70, 73, 76, 79, 82, 85, 89, 92, 95, 98, 102, 105, 108, 111, 115, 118], "structure_before_relaxing_A": {"symbols": ["O", "O", "O", "O", "O", "O", "O", "O", "O", "O", "O", "O", "O", "O", "O", "O", "O", "O", "O", "O", "O", "O", "O", "O", "O", "O", "O", "O", "O", "O", "O", "O", "O", "Sb", "Sb", "Sb", "Sb", "Sb", "Sb", "Sb", "Sb", "Sb", "Sb", "Sb", "Na", "Na", "Na", "Na", "Na", "Na", "Na", "Na", "Na", "Na", "Na", "O", "O", "O", "O", "O", "O", "O", "O", "O", "O", "O", "O", "O", "O", "O", "O", "O", "O", "O", "O", "O", "O", "O", "O", "O", "O", "O", "O", "O", "O", "O", "O", "O", "O", "O", "O", "O", "O", "O", "Ta", "Ta", "Ta", "Nb", "Nb", "Nb", "Nb", "Nb", "Nb", "Nb", "Ta", "Ta", "Ta", "Na", "Na", "Na", "Na", "Na", "Na", "Na", "Na", "Na", "Na", "Na", "Na", "Na"], "cell": [[5.491, 0.0, 0.0], [0.0, 5.491, 0.0], [-0.000614, 0.0, 46.310138]], "positions": [[1.144675, 1.590937, 45.965072], [1.145289, 1.590937, 7.303099], [1.145289, 1.590937, 14.951264], [3.890789, 1.154563, 7.993231], [3.890789, 1.154563, 15.641396], [1.599597, 4.336437, 45.965072], [1.600211, 4.336437, 7.303099], [1.600211, 4.336437, 14.951264], [4.345711, 3.900063, 7.993231], [4.345711, 3.900063, 15.641396], [0.485722, 0.120624, 1.912041], [0.485722, 0.120624, 9.560206], [0.485722, 0.120624, 17.208371], [2.259778, 2.866124, 1.912041], [2.259778, 2.866124, 9.560206], [2.259778, 2.866124, 17.208371], [1.145289, 1.590937, 4.169149], [1.145289, 1.590937, 11.817314], [1.145289, 1.590937, 19.465479], [3.890789, 1.154563, 3.479016], [3.890789, 1.154563, 11.127181], [3.890789, 1.154563, 18.775346], [1.600211, 4.336437, 4.169149], [1.600211, 4.336437, 11.817314], [1.600211, 4.336437, 19.465479], [4.345711, 3.900063, 3.479016], [4.345711, 3.900063, 11.127181], [4.345711, 3.900063, 18.775346], [5.005278, 5.370376, 5.736124], [5.005278, 5.370376, 13.384289], [3.231222, 2.624876, 5.736124], [3.231222, 2.624876, 13.384289], [3.231222, 2.624876, 21.032454], [0.0, -0.0, -0.0], [0.0, -0.0, 7.648165], [0.0, -0.0, 15.29633], [2.7455, 2.7455, 7.648165], [2.7455, 2.7455, 15.29633], [0.0, -0.0, 3.824083], [0.0, -0.0, 11.472248], [0.0, -0.0, 19.120413], [2.7455, 2.7455, 3.824083], [2.7455, 2.7455, 11.472248], [2.7455, 2.7455, 19.120413], [2.787859, 5.297554, 1.912041], [2.787859, 5.297554, 9.560206], [2.787859, 5.297554, 17.208371], [5.448641, 2.552054, 1.912041], [5.448641, 2.552054, 9.560206], [5.448641, 2.552054, 17.208371], [2.703141, 0.193446, 5.736124], [2.703141, 0.193446, 13.384289], [0.042359, 2.938946, 5.736124], [0.042359, 2.938946, 13.384289], [0.042359, 2.938946, 21.032454], [1.158748, 1.583044, 22.706203], [1.158559, 1.583044, 30.483952], [1.15837, 1.583044, 38.261701], [3.906233, 1.161435, 23.247451], [3.906044, 1.161435, 31.0252], [3.905855, 1.161435, 38.802949], [3.90628, 1.161435, 0.27056], [1.584673, 4.329565, 22.706331], [1.584484, 4.329565, 30.48408], [1.584295, 4.329565, 38.261829], [4.332158, 3.907956, 23.24758], [4.331969, 3.907956, 31.025329], [4.33178, 3.907956, 38.803078], [4.332205, 3.907956, 0.270689], [0.373897, 0.076251, 24.920287], [0.373708, 0.076251, 32.698036], [0.373519, 0.076251, 40.475785], [2.371415, 2.821751, 24.92237], [2.371226, 2.821751, 32.700119], [2.371037, 2.821751, 40.477868], [1.160638, 1.584065, 27.136326], [1.160449, 1.584065, 34.914075], [1.16026, 1.584065, 42.691824], [3.904153, 1.162456, 26.595077], [3.903964, 1.162456, 34.372826], [3.903775, 1.162456, 42.150575], [1.586564, 4.328544, 27.136454], [1.586375, 4.328544, 34.914203], [1.586186, 4.328544, 42.691952], [4.330079, 3.906935, 26.595205], [4.32989, 3.906935, 34.372954], [4.329701, 3.906935, 42.150703], [5.117009, 5.414749, 21.033496], [5.11682, 5.414749, 28.811245], [5.116631, 5.414749, 36.588994], [5.116442, 5.414749, 44.366743], [3.119302, 2.669249, 28.809162], [3.119113, 2.669249, 36.586911], [3.118924, 2.669249, 44.36466], [-4.7e-05, 0.0, 22.976891], [-0.000236, 0.0, 30.75464], [-0.000425, 0.0, 38.532389], [2.745453, 2.7455, 22.976891], [2.745264, 2.7455, 30.75464], [2.745075, 2.7455, 38.532389], [2.7455, 2.7455, -0.0], [-0.000142, 0.0, 26.865766], [-0.000331, 0.0, 34.643515], [-0.00052, 0.0, 42.421264], [2.745358, 2.7455, 26.865766], [2.745169, 2.7455, 34.643515], [2.74498, 2.7455, 42.421264], [2.762452, 5.358004, 24.921265], [2.762263, 5.358004, 32.699014], [2.762074, 5.358004, 40.476763], [5.473859, 2.612504, 24.921392], [5.47367, 2.612504, 32.699141], [5.473481, 2.612504, 40.47689], [2.728454, 0.132996, 21.032517], [2.728265, 0.132996, 28.810266], [2.728076, 0.132996, 36.588015], [2.727887, 0.132996, 44.365764], [0.016858, 2.878496, 28.81014], [0.016669, 2.878496, 36.587889], [0.01648, 2.878496, 44.365638]]}, "structure_after_relaxing_A": {"symbols": ["O", "O", "O", "O", "O", "O", "O", "O", "O", "O", "O", "O", "O", "O", "O", "O", "O", "O", "O", "O", "O", "O", "O", "O", "O", "O", "O", "O", "O", "O", "O", "O", "O", "Sb", "Sb", "Sb", "Sb", "Sb", "Sb", "Sb", "Sb", "Sb", "Sb", "Sb", "Na", "Na", "Na", "Na", "Na", "Na", "Na", "Na", "Na", "Na", "Na", "O", "O", "O", "O", "O", "O", "O", "O", "O", "O", "O", "O", "O", "O", "O", "O", "O", "O", "O", "O", "O", "O", "O", "O", "O", "O", "O", "O", "O", "O", "O", "O", "O", "O", "O", "O", "O", "O", "O", "Ta", "Ta", "Ta", "Nb", "Nb", "Nb", "Nb", "Nb", "Nb", "Nb", "Ta", "Ta", "Ta", "Na", "Na", "Na", "Na", "Na", "Na", "Na", "Na", "Na", "Na", "Na", "Na", "Na"], "cell": [[5.491, 0.0, 0.0], [0.0, 5.491, 0.0], [-0.000614, 0.0, 46.310138]], "positions": [[1.177024, 1.554315, 45.9904], [1.145289, 1.590937, 7.303099], [1.145024, 1.59033, 14.950324], [3.890789, 1.154563, 7.993231], [3.889702, 1.153498, 15.642196], [1.563841, 4.30366, 45.993979], [1.600211, 4.336437, 7.303099], [1.600341, 4.336014, 14.950689], [4.345711, 3.900063, 7.993231], [4.34589, 3.899146, 15.642311], [0.475109, 0.109633, 1.905478], [0.485722, 0.120624, 9.560206], [0.483976, 0.120501, 17.207747], [2.334631, 2.822968, 1.915006], [2.259778, 2.866124, 9.560206], [2.259834, 2.865676, 17.207279], [1.142967, 1.59484, 4.167097], [1.145289, 1.590937, 11.817314], [1.140101, 1.592483, 19.467186], [3.893068, 1.154139, 3.479932], [3.890789, 1.154563, 11.127181], [3.883772, 1.143657, 18.788205], [1.602376, 4.342237, 4.16214], [1.600211, 4.336437, 11.817314], [1.601949, 4.338711, 19.46649], [4.347415, 3.902722, 3.471391], [4.345711, 3.900063, 11.127181], [4.350541, 3.889623, 18.788103], [5.006135, 5.368378, 5.735958], [5.005278, 5.370376, 13.384289], [3.233624, 2.6266, 5.737511], [3.231222, 2.624876, 13.384289], [3.149335, 2.665102, 21.039681], [0.002424, -0.008123, -0.016687], [0.0, 0.0, 7.648165], [-0.000229, -0.000449, 15.296326], [2.7455, 2.7455, 7.648165], [2.745429, 2.745043, 15.295794], [0.001145, 0.00372, 3.822258], [0.0, 0.0, 11.472248], [-0.001496, -0.005616, 19.119058], [2.746326, 2.748266, 3.830431], [2.7455, 2.7455, 11.472248], [2.743307, 2.740258, 19.118175], [2.790201, 5.320756, 1.894529], [2.787859, 5.297554, 9.560206], [2.785504, 5.29667, 17.212069], [5.465514, 2.576469, 1.892899], [5.448641, 2.552054, 9.560206], [5.448365, 2.550963, 17.212132], [2.704314, 0.192342, 5.73438], [2.703141, 0.193446, 13.384289], [0.043193, 2.940335, 5.735721], [0.042359, 2.938946, 13.384289], [0.027623, 2.903126, 21.061824], [1.16334, 1.584633, 22.724565], [1.158559, 1.583044, 30.483952], [1.158388, 1.582016, 38.260297], [3.909278, 1.172234, 23.260167], [3.906044, 1.161435, 31.0252], [3.906388, 1.161318, 38.802692], [3.928937, 1.176374, 0.262582], [1.58058, 4.332259, 22.725368], [1.584484, 4.329565, 30.48408], [1.584153, 4.329888, 38.261216], [4.329108, 3.91718, 23.260188], [4.331969, 3.907956, 31.025329], [4.332137, 3.907833, 38.803056], [4.315391, 3.923817, 0.268121], [0.371222, 0.080532, 24.920512], [0.373708, 0.076251, 32.698036], [0.372703, 0.077524, 40.478834], [2.372146, 2.825335, 24.922998], [2.371226, 2.821751, 32.700119], [2.368478, 2.820224, 40.472811], [1.159974, 1.586495, 27.136569], [1.160449, 1.584065, 34.914075], [1.165699, 1.579857, 42.686254], [3.902768, 1.164056, 26.596546], [3.903964, 1.162456, 34.372826], [3.90739, 1.164362, 42.143743], [1.586327, 4.33114, 27.13646], [1.586375, 4.328544, 34.914203], [1.586398, 4.326419, 42.680917], [4.330356, 3.908636, 26.596855], [4.32989, 3.906935, 34.372954], [4.329802, 3.907903, 42.140631], [5.082668, 5.409823, 21.04212], [5.116874, 5.415849, 28.811303], [5.116631, 5.414749, 36.588994], [5.091548, 5.405846, 44.362026], [3.119355, 2.670625, 28.809218], [3.119113, 2.669249, 36.586911], [3.123084, 2.674291, 44.355662], [-0.005382, 0.007785, 22.98157], [-0.000236, 0.0, 30.75464], [-0.000393, -0.000248, 38.532736], [2.743284, 2.754525, 22.982185], [2.745264, 2.7455, 30.75464], [2.745036, 2.745279, 38.531379], [2.746486, 2.736838, -0.018356], [-0.001057, 0.002264, 26.866119], [-0.000331, 0.0, 34.643515], [-0.000718, -0.001214, 42.421469], [2.745268, 2.747737, 26.866808], [2.745169, 2.7455, 34.643515], [2.746986, 2.745196, 42.414371], [2.758581, 5.363845, 24.920533], [2.762263, 5.358004, 32.699014], [2.76154, 5.358224, 40.475714], [5.474155, 2.616593, 24.921598], [5.47367, 2.612504, 32.699141], [5.474223, 2.610445, 40.474557], [2.71346, 0.162266, 21.061079], [2.728134, 0.133674, 28.810191], [2.728076, 0.132996, 36.588015], [2.719006, 0.132314, 44.354258], [0.016625, 2.879796, 28.809839], [0.016669, 2.878496, 36.587889], [0.021533, 2.878533, 44.354812]]}}, "run_times": ["r²SCAN relaxation of a strained layer in the DFT code, 4 runs (20 atoms): 38 to 62 s each on 16 vCPUs (AMD EPYC, Intel Xeon).", "r²SCAN bands and permittivity of a strained layer in the DFT code, 2 runs (20 atoms): 46 to 49 s each on 16 vCPUs (AMD EPYC).", "r²SCAN, HSE06, dielectric-dependent hybrid and spin–orbit levels of a strained layer in the DFT code, 2 runs (20 atoms): 90 to 129 s each on 16 vCPUs (AMD EPYC, Intel Xeon).", "r²SCAN relaxation of the superlattice (120 atoms): 105 s on 16 vCPUs (AMD EPYC)."]}